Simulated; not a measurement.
{"material": "amorphous Ta₀.₇Ca₀.₃O₂.₀₅ on 4H-SiC", "family": "amorphous insulators on GaN and silicon carbide", "design": {"channel": "4H-SiC", "host": "Ta", "guest": "Ca", "share": 0.3, "nitrogen": 0}, "what": "one periodic stack of amorphous Ta₀.₇Ca₀.₃O₂.₀₅ and 4H-SiC(0001), with two interfaces", "formula": "Ca9Ta22C120H24O76Si120", "method": "Quenched from the melt with the learned potential PET-MAD, and partly relaxed in r²SCAN with the channel's inner planes held. The barriers use this stack's line-up, HSE06 edges for the channel, and dielectric-dependent PBE0 edges for the vibrating glass. The channel is two mirrored halves, whose backs are capped with hydrogen and face each other across a gap.", "check_against_measurements": {"summary": "Barriers for holes were compared with 18 photoemission values from three groups, mostly of simple oxides on GaN. A change of insulator within one group's values was 0.63 eV off, against 1.03 eV for predicting no change, but among the metal oxides alone it was hardly better than predicting no change. Barriers for electrons failed the same check (1.6 eV off, no better than no change), and oxynitrides, the interface's own dipole and the other properties are unchecked.", "properties": {"barrier for holes": {"bar": "missed, with an error in a change of 0.63 eV, where 0.5 was allowed and predicting no change gives 1.03", "least_change_taken_as_resolved": "0.65 eV"}}, "failed": {"barrier for electrons": "an error in a change of 1.63 eV, against a bar of 0.50 and 1.60 for predicting no change"}}, "known_limit": "Against 12 measured cases on GaN and SiC, ten of this method's conduction edges were within about 0.8 eV, as often high as low. MgO's was about 3 eV too low, and that of an oxide of Al and Ti 1.5 eV too high. So a change in the barrier for electrons between insulators was no better than predicting none.", "caveats": ["By our own rule, a cell is partly crystallised if its cations' strongest Bragg peak is over half a perfect crystal's. Glassy ones have 0.15 to 0.4 of it, and some lie between.", "The hybrid's gaps of these glasses can miss those of real films by about 2 eV either way. Silica's is 9.9 eV against a measured 8.9 (Afanas'ev and Stesmans, 2000), and MgO's barriers on GaN are 2.3 eV for holes and 0.1 for electrons, against a measured 1.2 and 2.8 (Supardan and colleagues, 2019)."], "quench_ps": 13.8, "partly_crystallised": false, "strongest_bragg_peak_of_the_cations": 0.334, "barriers_ev": {"electrons": 0.399, "holes": 2.488}, "r2scan_gap_at_one_k_point_ev": 2.176, "largest_force_left_ev_angstrom": 0.535, "structure_from_learned_potential": {"lattice_angstrom": [[9.228, 5.328, 0.0], [-9.228, 5.328, 0.0], [0.0, 0.0, 45.124]], "sites_fractional": [["Si", 1.0, 0.5031, 0.6066], ["Si", 0.1678, 0.8358, 0.6099], ["Si", 0.0052, 0.0074, 0.6094], ["Si", 0.1696, 0.3351, 0.6066], ["Si", 0.3253, 0.6609, 0.6095], ["Si", 0.3336, 0.1703, 0.6053], ["Si", 0.502, 0.5035, 0.6052], ["Si", 0.6664, 0.8368, 0.6084], ["Si", 0.5044, 0.0087, 0.6094], ["Si", 0.6632, 0.3344, 0.6044], ["Si", 0.8313, 0.6664, 0.6085], ["Si", 0.83, 0.1716, 0.6064], ["C", 0.1662, 0.6694, 0.5937], ["C", 0.3345, 0.0019, 0.5944], ["C", 0.1668, 0.1695, 0.5926], ["C", 0.3337, 0.5021, 0.5933], ["C", 0.4964, 0.8339, 0.5962], ["C", 0.4993, 0.3363, 0.5915], ["C", 0.669, 0.6721, 0.5934], ["C", 0.834, 0.0034, 0.5949], ["C", 0.6646, 0.1688, 0.5919], ["C", 0.8328, 0.502, 0.5933], ["C", 0.9995, 0.8352, 0.5954], ["C", 0.0021, 0.336, 0.5936], ["Si", 0.1669, 0.6676, 0.552], ["Si", 0.3335, 0.9997, 0.5522], ["Si", 0.1662, 0.1669, 0.5512], ["Si", 0.3331, 0.5005, 0.5514], ["Si", 0.4989, 0.8333, 0.5527], ["Si", 0.4996, 0.3335, 0.5505], ["Si", 0.6677, 0.6684, 0.5516], ["Si", 0.8335, 0.0002, 0.5523], ["Si", 0.6657, 0.1664, 0.5509], ["Si", 0.8337, 0.5009, 0.5514], ["Si", 0.9999, 0.8336, 0.5527], ["Si", 0.0005, 0.3337, 0.5515], ["C", 0.1667, 0.5, 0.5377], ["C", 0.3333, 0.8333, 0.5377], ["C", 0.1667, 1.0, 0.5377], ["C", 0.3333, 0.3333, 0.5377], ["C", 0.5, 0.6667, 0.5377], ["C", 0.5, 0.1667, 0.5377], ["C", 0.6667, 0.5, 0.5377], ["C", 0.8333, 0.8333, 0.5377], ["C", 0.6667, 1.0, 0.5377], ["C", 0.8333, 0.3333, 0.5377], ["C", 0.0, 0.6667, 0.5377], ["C", 0.0, 0.1667, 0.5377], ["Si", 0.1667, 0.5, 0.4957], ["Si", 0.3333, 0.8333, 0.4957], ["Si", 0.1667, 1.0, 0.4957], ["Si", 0.3333, 0.3333, 0.4957], ["Si", 0.5, 0.6667, 0.4957], ["Si", 0.5, 0.1667, 0.4957], ["Si", 0.6667, 0.5, 0.4957], ["Si", 0.8333, 0.8333, 0.4957], ["Si", 0.6667, 1.0, 0.4957], ["Si", 0.8333, 0.3333, 0.4957], ["Si", 0.0, 0.6667, 0.4957], ["Si", 0.0, 0.1667, 0.4957], ["C", 0.1667, 0.6667, 0.4817], ["C", 0.3333, 0.0, 0.4817], ["C", 0.1667, 0.1667, 0.4817], ["C", 0.3333, 0.5, 0.4817], ["C", 0.5, 0.8333, 0.4817], ["C", 0.5, 0.3333, 0.4817], ["C", 0.6667, 0.6667, 0.4817], ["C", 0.8333, 0.0, 0.4817], ["C", 0.6667, 0.1667, 0.4817], ["C", 0.8333, 0.5, 0.4817], ["C", 0.0, 0.8333, 0.4817], ["C", 0.0, 0.3333, 0.4817], ["Si", 0.1667, 0.6667, 0.4399], ["Si", 0.3333, 0.0, 0.4399], ["Si", 0.1667, 0.1667, 0.4399], ["Si", 0.3333, 0.5, 0.4399], ["Si", 0.5, 0.8333, 0.4399], ["Si", 0.5, 0.3333, 0.4399], ["Si", 0.6667, 0.6667, 0.4399], ["Si", 0.8333, 0.0, 0.4399], ["Si", 0.6667, 0.1667, 0.4399], ["Si", 0.8333, 0.5, 0.4399], ["Si", 0.0, 0.8333, 0.4399], ["Si", 0.0, 0.3333, 0.4399], ["C", 1.0, 0.5, 0.4261], ["C", 0.1667, 0.8333, 0.4261], ["C", 0.0, 0.0, 0.4261], ["C", 0.1667, 0.3333, 0.4261], ["C", 0.3333, 0.6667, 0.4261], ["C", 0.3333, 0.1667, 0.4261], ["C", 0.5, 0.5, 0.4261], ["C", 0.6667, 0.8333, 0.4261], ["C", 0.5, 1.0, 0.4261], ["C", 0.6667, 0.3333, 0.4261], ["C", 0.8333, 0.6667, 0.4261], ["C", 0.8333, 0.1667, 0.4261], ["Si", 1.0, 0.5, 0.3841], ["Si", 0.1667, 0.8333, 0.3841], ["Si", 0.0, 0.0, 0.3841], ["Si", 0.1667, 0.3333, 0.3841], ["Si", 0.3333, 0.6667, 0.3841], ["Si", 0.3333, 0.1667, 0.3841], ["Si", 0.5, 0.5, 0.3841], ["Si", 0.6667, 0.8333, 0.3841], ["Si", 0.5, 1.0, 0.3841], ["Si", 0.6667, 0.3333, 0.3841], ["Si", 0.8333, 0.6667, 0.3841], ["Si", 0.8333, 0.1667, 0.3841], ["C", 0.1667, 0.6667, 0.3701], ["C", 0.3333, 0.0, 0.3701], ["C", 0.1667, 0.1667, 0.3701], ["C", 0.3333, 0.5, 0.3701], ["C", 0.5, 0.8333, 0.3701], ["C", 0.5, 0.3333, 0.3701], ["C", 0.6667, 0.6667, 0.3701], ["C", 0.8333, 0.0, 0.3701], ["C", 0.6667, 0.1667, 0.3701], ["C", 0.8333, 0.5, 0.3701], ["C", 0.0, 0.8333, 0.3701], ["C", 0.0, 0.3333, 0.3701], ["H", 0.1667, 0.6667, 0.3464], ["H", 0.3333, 0.0, 0.3464], ["H", 0.1667, 0.1667, 0.3464], ["H", 0.3333, 0.5, 0.3464], ["H", 0.5, 0.8333, 0.3464], ["H", 0.5, 0.3333, 0.3464], ["H", 0.6667, 0.6667, 0.3464], ["H", 0.8333, 0.0, 0.3464], ["H", 0.6667, 0.1667, 0.3464], ["H", 0.8333, 0.5, 0.3464], ["H", 0.0, 0.8333, 0.3464], ["H", 0.0, 0.3333, 0.3464], ["Si", 0.0041, 0.5019, 0.0012], ["Si", 0.1654, 0.8318, 0.9997], ["Si", 0.0033, 0.002, 0.0007], ["Si", 0.1707, 0.337, 0.9982], ["Si", 0.3341, 0.6677, 0.0007], ["Si", 0.335, 0.1636, 0.9968], ["Si", 0.5033, 0.5003, 0.0003], ["Si", 0.6697, 0.8376, 0.0003], ["Si", 0.5031, 0.0004, 0.9996], ["Si", 0.6695, 0.3378, 0.0001], ["Si", 0.8373, 0.6734, 0.0006], ["Si", 0.8366, 0.1706, 0.0008], ["C", 0.1682, 0.6668, 0.0148], ["C", 0.3361, 0.9998, 0.0131], ["C", 0.1707, 0.1696, 0.0126], ["C", 0.3366, 0.5012, 0.0137], ["C", 0.5023, 0.8347, 0.0139], ["C", 0.5008, 0.3323, 0.0134], ["C", 0.6683, 0.6697, 0.0139], ["C", 0.8357, 0.0034, 0.0142], ["C", 0.6684, 0.1695, 0.0136], ["C", 0.8365, 0.5043, 0.0138], ["C", 0.0014, 0.8359, 0.0149], ["C", 0.0033, 0.3344, 0.0142], ["Si", 0.1669, 0.6668, 0.056], ["Si", 0.3339, 0.0003, 0.0551], ["Si", 0.1679, 0.1675, 0.0549], ["Si", 0.3337, 0.4998, 0.0555], ["Si", 0.5001, 0.8335, 0.0558], ["Si", 0.4996, 0.3324, 0.0553], ["Si", 0.6668, 0.6673, 0.0558], ["Si", 0.8339, 0.0007, 0.0559], ["Si", 0.6665, 0.1672, 0.0557], ["Si", 0.8339, 0.501, 0.0558], ["Si", 0.0003, 0.8338, 0.0561], ["Si", 0.0009, 0.3333, 0.0558], ["C", 0.1667, 0.5, 0.0696], ["C", 0.3333, 0.8333, 0.0696], ["C", 0.1667, 1.0, 0.0696], ["C", 0.3333, 0.3333, 0.0696], ["C", 0.5, 0.6667, 0.0696], ["C", 0.5, 0.1667, 0.0696], ["C", 0.6667, 0.5, 0.0696], ["C", 0.8333, 0.8333, 0.0696], ["C", 0.6667, 1.0, 0.0696], ["C", 0.8333, 0.3333, 0.0696], ["C", 0.0, 0.6667, 0.0696], ["C", 0.0, 0.1667, 0.0696], ["Si", 0.1667, 0.5, 0.1116], ["Si", 0.3333, 0.8333, 0.1116], ["Si", 0.1667, 1.0, 0.1116], ["Si", 0.3333, 0.3333, 0.1116], ["Si", 0.5, 0.6667, 0.1116], ["Si", 0.5, 0.1667, 0.1116], ["Si", 0.6667, 0.5, 0.1116], ["Si", 0.8333, 0.8333, 0.1116], ["Si", 0.6667, 1.0, 0.1116], ["Si", 0.8333, 0.3333, 0.1116], ["Si", 0.0, 0.6667, 0.1116], ["Si", 0.0, 0.1667, 0.1116], ["C", 0.1667, 0.6667, 0.1256], ["C", 0.3333, 0.0, 0.1256], ["C", 0.1667, 0.1667, 0.1256], ["C", 0.3333, 0.5, 0.1256], ["C", 0.5, 0.8333, 0.1256], ["C", 0.5, 0.3333, 0.1256], ["C", 0.6667, 0.6667, 0.1256], ["C", 0.8333, 0.0, 0.1256], ["C", 0.6667, 0.1667, 0.1256], ["C", 0.8333, 0.5, 0.1256], ["C", 0.0, 0.8333, 0.1256], ["C", 0.0, 0.3333, 0.1256], ["Si", 0.1667, 0.6667, 0.1674], ["Si", 0.3333, 0.0, 0.1674], ["Si", 0.1667, 0.1667, 0.1674], ["Si", 0.3333, 0.5, 0.1674], ["Si", 0.5, 0.8333, 0.1674], ["Si", 0.5, 0.3333, 0.1674], ["Si", 0.6667, 0.6667, 0.1674], ["Si", 0.8333, 0.0, 0.1674], ["Si", 0.6667, 0.1667, 0.1674], ["Si", 0.8333, 0.5, 0.1674], ["Si", 0.0, 0.8333, 0.1674], ["Si", 0.0, 0.3333, 0.1674], ["C", 1.0, 0.5, 0.1812], ["C", 0.1667, 0.8333, 0.1812], ["C", 0.0, 0.0, 0.1812], ["C", 0.1667, 0.3333, 0.1812], ["C", 0.3333, 0.6667, 0.1812], ["C", 0.3333, 0.1667, 0.1812], ["C", 0.5, 0.5, 0.1812], ["C", 0.6667, 0.8333, 0.1812], ["C", 0.5, 1.0, 0.1812], ["C", 0.6667, 0.3333, 0.1812], ["C", 0.8333, 0.6667, 0.1812], ["C", 0.8333, 0.1667, 0.1812], ["Si", 1.0, 0.5, 0.2232], ["Si", 0.1667, 0.8333, 0.2232], ["Si", 0.0, 0.0, 0.2232], ["Si", 0.1667, 0.3333, 0.2232], ["Si", 0.3333, 0.6667, 0.2232], ["Si", 0.3333, 0.1667, 0.2232], ["Si", 0.5, 0.5, 0.2232], ["Si", 0.6667, 0.8333, 0.2232], ["Si", 0.5, 1.0, 0.2232], ["Si", 0.6667, 0.3333, 0.2232], ["Si", 0.8333, 0.6667, 0.2232], ["Si", 0.8333, 0.1667, 0.2232], ["C", 0.1667, 0.6667, 0.2372], ["C", 0.3333, 0.0, 0.2372], ["C", 0.1667, 0.1667, 0.2372], ["C", 0.3333, 0.5, 0.2372], ["C", 0.5, 0.8333, 0.2372], ["C", 0.5, 0.3333, 0.2372], ["C", 0.6667, 0.6667, 0.2372], ["C", 0.8333, 0.0, 0.2372], ["C", 0.6667, 0.1667, 0.2372], ["C", 0.8333, 0.5, 0.2372], ["C", 0.0, 0.8333, 0.2372], ["C", 0.0, 0.3333, 0.2372], ["H", 0.1667, 0.6667, 0.2609], ["H", 0.3333, 0.0, 0.2609], ["H", 0.1667, 0.1667, 0.2609], ["H", 0.3333, 0.5, 0.2609], ["H", 0.5, 0.8333, 0.2609], ["H", 0.5, 0.3333, 0.2609], ["H", 0.6667, 0.6667, 0.2609], ["H", 0.8333, 0.0, 0.2609], ["H", 0.6667, 0.1667, 0.2609], ["H", 0.8333, 0.5, 0.2609], ["H", 0.0, 0.8333, 0.2609], ["H", 0.0, 0.3333, 0.2609], ["Ta", 0.6646, 0.524, 0.7965], ["O", 0.8141, 0.6471, 0.6453], ["O", 0.2983, 0.1833, 0.75], ["O", 0.4388, 0.3696, 0.6887], ["O", 0.5212, 0.1427, 0.6967], ["Ta", 0.6926, 0.2211, 0.671], ["O", 0.336, 0.5073, 0.9141], ["O", 0.004, 0.4861, 0.9648], ["O", 0.8926, 0.2909, 0.7427], ["Ta", 0.6564, 0.7927, 0.8123], ["O", 0.2015, 0.1461, 0.8709], ["O", 0.1014, 0.8591, 0.8495], ["O", 0.509, 0.7093, 0.7873], ["O", 0.7103, 0.6836, 0.9154], ["Ta", 0.8043, 0.2856, 0.8419], ["O", 0.2906, 0.8945, 0.7237], ["O", 0.3965, 0.0243, 0.8833], ["O", 0.7699, 0.7204, 0.7864], ["O", 0.2284, 0.4627, 0.7933], ["O", 0.7193, 0.0658, 0.6935], ["O", 0.3249, 0.4597, 0.739], ["O", 0.6655, 0.8392, 0.6457], ["O", 0.526, 0.0339, 0.6456], ["Ta", 0.4717, 0.0082, 0.7974], ["O", 0.5257, 0.3957, 0.9071], ["O", 0.8271, 0.1749, 0.964], ["O", 0.0178, 0.3772, 0.9148], ["O", 0.0044, 0.5024, 0.6432], ["Ta", 0.1691, 0.4745, 0.8316], ["Ca", 0.9535, 0.0738, 0.8662], ["Ta", 0.6432, 0.5054, 0.6715], ["Ta", 0.6732, 0.0009, 0.9356], ["O", 0.4012, 0.8864, 0.8365], ["Ta", 0.8785, 0.1065, 0.7851], ["O", 0.8287, 0.6835, 0.9641], ["Ta", 0.2049, 0.5373, 0.9334], ["O", 0.7201, 0.466, 0.7576], ["O", 0.3335, 0.1879, 0.6411], ["Ca", 0.3405, 0.6793, 0.7463], ["O", 0.2219, 0.0756, 0.6962], ["Ca", 0.3082, 0.9179, 0.9312], ["O", 0.295, 0.631, 0.6454], ["Ca", 0.0162, 0.8627, 0.6753], ["O", 0.8355, 0.4221, 0.8677], ["O", 0.0292, 0.0283, 0.6448], ["Ca", 0.5229, 0.6063, 0.8791], ["O", 0.1728, 0.8359, 0.6458], ["Ca", 0.2932, 0.2794, 0.9261], ["O", 0.6056, 0.8331, 0.8523], ["Ta", 0.3828, 0.089, 0.7275], ["Ta", 0.8564, 0.3525, 0.9351], ["O", 0.8262, 0.0284, 0.7477], ["O", 0.7052, 0.1795, 0.9179], ["O", 0.513, 0.7944, 0.7053], ["O", 0.7785, 0.4403, 0.8104], ["Ca", 0.0134, 0.6539, 0.8809], ["Ta", 0.1107, 0.4575, 0.6708], ["O", 0.688, 0.3578, 0.9634], ["Ta", 0.5479, 0.9771, 0.8646], ["O", 0.1095, 0.2732, 0.6969], ["O", 0.909, 0.3217, 0.6871], ["Ca", 0.1187, 0.7684, 0.8033], ["Ta", 0.6573, 0.503, 0.9348], ["O", 0.1013, 0.6025, 0.8354], ["O", 0.0207, 0.8603, 0.9095], ["O", 0.178, 0.354, 0.9623], ["O", 0.6824, 0.8594, 0.9637], ["O", 0.521, 0.9943, 0.963], ["O", 0.8679, 0.978, 0.8152], ["O", 0.834, 0.5049, 0.9199], ["O", 0.5105, 0.1194, 0.7615], ["O", 0.8316, 0.9848, 0.9155], ["O", 0.0253, 0.5828, 0.7692], ["O", 0.8615, 0.2738, 0.7984], ["O", 0.6512, 0.3345, 0.641], ["O", 0.6488, 0.9906, 0.7975], ["O", 0.1955, 0.6794, 0.9115], ["O", 0.7241, 0.4063, 0.6907], ["Ta", 0.2869, 0.3396, 0.7689], ["O", 0.5202, 0.4963, 0.9641], ["Ta", 0.6855, 0.8526, 0.687], ["O", 0.8896, 0.9745, 0.6986], ["O", 0.0043, 0.2958, 0.8452], ["Ta", 0.8855, 0.8511, 0.9343], ["O", 0.1798, 0.3408, 0.6442], ["O", 0.7593, 0.1125, 0.8652], ["O", 0.5175, 0.5069, 0.641], ["O", 0.6335, 0.6118, 0.8325], ["Ca", 0.3469, 0.8335, 0.6763], ["Ta", 0.8584, 0.4157, 0.7684], ["O", 0.0768, 0.1978, 0.7781], ["O", 0.811, 0.1878, 0.6414], ["O", 0.4653, 0.4022, 0.7905], ["Ta", 0.9083, 0.1636, 0.7122], ["O", 0.3258, 0.6649, 0.9648], ["O", 0.593, 0.1541, 0.8362], ["O", 0.3216, 0.5261, 0.8547], ["O", 0.1844, 0.5904, 0.6995], ["O", 0.9929, 0.9893, 0.9646], ["O", 0.3279, 0.0675, 0.8138], ["Ta", 0.2687, 0.0325, 0.8542], ["O", 0.3367, 0.1566, 0.9612], ["Ta", 0.2584, 0.2358, 0.674], ["O", 0.5348, 0.8982, 0.9056], ["O", 0.6944, 0.6763, 0.6937], ["O", 0.1499, 0.8198, 0.965], ["O", 0.3337, 0.8404, 0.781]]}, "structure_after_r2scan": {"lattice_angstrom": [[9.228, 5.328, 0.0], [-9.228, 5.328, 0.0], [0.0, 0.0, 45.124]], "sites_fractional": [["Si", 0.9996, 0.5001, 0.6067], ["Si", 0.1675, 0.8329, 0.6093], ["Si", 0.0068, 0.0061, 0.6094], ["Si", 0.1702, 0.333, 0.6059], ["Si", 0.325, 0.6575, 0.609], ["Si", 0.3347, 0.1685, 0.6045], ["Si", 0.502, 0.5009, 0.6054], ["Si", 0.6671, 0.8346, 0.6092], ["Si", 0.5052, 0.0067, 0.6089], ["Si", 0.6633, 0.3319, 0.6046], ["Si", 0.8306, 0.663, 0.6084], ["Si", 0.8309, 0.1704, 0.6063], ["C", 0.1656, 0.6667, 0.5935], ["C", 0.3349, 0.9998, 0.5942], ["C", 0.1673, 0.1674, 0.5922], ["C", 0.3346, 0.4998, 0.593], ["C", 0.4972, 0.8315, 0.5965], ["C", 0.5003, 0.3349, 0.5914], ["C", 0.6687, 0.6703, 0.5937], ["C", 0.8345, 0.0017, 0.5954], ["C", 0.6655, 0.1673, 0.5917], ["C", 0.8329, 0.4995, 0.5934], ["C", 0.999, 0.8331, 0.5955], ["C", 0.0024, 0.3341, 0.5934], ["Si", 0.1666, 0.6669, 0.5519], ["Si", 0.3337, 0.9993, 0.552], ["Si", 0.1661, 0.1665, 0.551], ["Si", 0.3335, 0.5001, 0.5513], ["Si", 0.4991, 0.8328, 0.5528], ["Si", 0.4999, 0.3335, 0.5505], ["Si", 0.6676, 0.6681, 0.5517], ["Si", 0.8335, 0.9998, 0.5524], ["Si", 0.6658, 0.1663, 0.5508], ["Si", 0.8337, 0.5004, 0.5514], ["Si", 0.9996, 0.8331, 0.5526], ["Si", 0.0006, 0.3334, 0.5514], ["C", 0.1667, 0.5, 0.5377], ["C", 0.3333, 0.8333, 0.5377], ["C", 0.1667, 1.0, 0.5377], ["C", 0.3333, 0.3333, 0.5377], ["C", 0.5, 0.6667, 0.5377], ["C", 0.5, 0.1667, 0.5377], ["C", 0.6667, 0.5, 0.5377], ["C", 0.8333, 0.8333, 0.5377], ["C", 0.6667, 1.0, 0.5377], ["C", 0.8333, 0.3333, 0.5377], ["C", 0.0, 0.6667, 0.5377], ["C", 0.0, 0.1667, 0.5377], ["Si", 0.1667, 0.5, 0.4957], ["Si", 0.3333, 0.8333, 0.4957], ["Si", 0.1667, 1.0, 0.4957], ["Si", 0.3333, 0.3333, 0.4957], ["Si", 0.5, 0.6667, 0.4957], ["Si", 0.5, 0.1667, 0.4957], ["Si", 0.6667, 0.5, 0.4957], ["Si", 0.8333, 0.8333, 0.4957], ["Si", 0.6667, 1.0, 0.4957], ["Si", 0.8333, 0.3333, 0.4957], ["Si", 0.0, 0.6667, 0.4957], ["Si", 0.0, 0.1667, 0.4957], ["C", 0.1667, 0.6667, 0.4817], ["C", 0.3333, 0.0, 0.4817], ["C", 0.1667, 0.1667, 0.4817], ["C", 0.3333, 0.5, 0.4817], ["C", 0.5, 0.8333, 0.4817], ["C", 0.5, 0.3333, 0.4817], ["C", 0.6667, 0.6667, 0.4817], ["C", 0.8333, 0.0, 0.4817], ["C", 0.6667, 0.1667, 0.4817], ["C", 0.8333, 0.5, 0.4817], ["C", 0.0, 0.8333, 0.4817], ["C", 0.0, 0.3333, 0.4817], ["Si", 0.1667, 0.6667, 0.4399], ["Si", 0.3333, 0.0, 0.4399], ["Si", 0.1667, 0.1667, 0.4399], ["Si", 0.3333, 0.5, 0.4399], ["Si", 0.5, 0.8333, 0.4399], ["Si", 0.5, 0.3333, 0.4399], ["Si", 0.6667, 0.6667, 0.4399], ["Si", 0.8333, 0.0, 0.4399], ["Si", 0.6667, 0.1667, 0.4399], ["Si", 0.8333, 0.5, 0.4399], ["Si", 0.0, 0.8333, 0.4399], ["Si", 0.0, 0.3333, 0.4399], ["C", 1.0, 0.5, 0.4261], ["C", 0.1667, 0.8333, 0.4261], ["C", 0.0, 0.0, 0.4261], ["C", 0.1667, 0.3333, 0.4261], ["C", 0.3333, 0.6667, 0.4261], ["C", 0.3333, 0.1667, 0.4261], ["C", 0.5, 0.5, 0.4261], ["C", 0.6667, 0.8333, 0.4261], ["C", 0.5, 1.0, 0.4261], ["C", 0.6667, 0.3333, 0.4261], ["C", 0.8333, 0.6667, 0.4261], ["C", 0.8333, 0.1667, 0.4261], ["Si", 1.0, 0.5, 0.3841], ["Si", 0.1667, 0.8333, 0.3841], ["Si", 0.0, 0.0, 0.3841], ["Si", 0.1667, 0.3333, 0.3841], ["Si", 0.3333, 0.6667, 0.3841], ["Si", 0.3333, 0.1667, 0.3841], ["Si", 0.5, 0.5, 0.3841], ["Si", 0.6667, 0.8333, 0.3841], ["Si", 0.5, 1.0, 0.3841], ["Si", 0.6667, 0.3333, 0.3841], ["Si", 0.8333, 0.6667, 0.3841], ["Si", 0.8333, 0.1667, 0.3841], ["C", 0.1667, 0.6667, 0.3701], ["C", 0.3333, 0.0, 0.3701], ["C", 0.1667, 0.1667, 0.3701], ["C", 0.3333, 0.5, 0.3701], ["C", 0.5, 0.8333, 0.3701], ["C", 0.5, 0.3333, 0.3701], ["C", 0.6667, 0.6667, 0.3701], ["C", 0.8333, 0.0, 0.3701], ["C", 0.6667, 0.1667, 0.3701], ["C", 0.8333, 0.5, 0.3701], ["C", 0.0, 0.8333, 0.3701], ["C", 0.0, 0.3333, 0.3701], ["H", 0.1667, 0.6667, 0.3464], ["H", 0.3333, 0.0, 0.3464], ["H", 0.1667, 0.1667, 0.3464], ["H", 0.3333, 0.5, 0.3464], ["H", 0.5, 0.8333, 0.3464], ["H", 0.5, 0.3333, 0.3464], ["H", 0.6667, 0.6667, 0.3464], ["H", 0.8333, 0.0, 0.3464], ["H", 0.6667, 0.1667, 0.3464], ["H", 0.8333, 0.5, 0.3464], ["H", 0.0, 0.8333, 0.3464], ["H", 0.0, 0.3333, 0.3464], ["Si", 0.0025, 0.5011, 0.0015], ["Si", 0.1635, 0.8305, 0.9997], ["Si", 0.0009, 0.0004, 0.0003], ["Si", 0.1685, 0.3374, 0.9987], ["Si", 0.3334, 0.6682, 0.0015], ["Si", 0.3332, 0.1623, 0.9972], ["Si", 0.5014, 0.4987, 0.0004], ["Si", 0.6675, 0.8361, 0.0003], ["Si", 0.501, 0.9994, 0.0001], ["Si", 0.6684, 0.3362, 0.0004], ["Si", 0.8353, 0.6715, 0.0006], ["Si", 0.8344, 0.1682, 0.0009], ["C", 0.1666, 0.6662, 0.0149], ["C", 0.3341, 0.9986, 0.0131], ["C", 0.1685, 0.1687, 0.0122], ["C", 0.3357, 0.501, 0.0137], ["C", 0.5014, 0.8344, 0.0142], ["C", 0.4996, 0.3311, 0.0134], ["C", 0.6666, 0.6684, 0.0136], ["C", 0.8343, 0.0018, 0.014], ["C", 0.6671, 0.1683, 0.0136], ["C", 0.8352, 0.5033, 0.0138], ["C", 0.9998, 0.8349, 0.0146], ["C", 0.0009, 0.3332, 0.0142], ["Si", 0.1664, 0.6666, 0.0561], ["Si", 0.3335, 0.9999, 0.0552], ["Si", 0.1673, 0.1671, 0.0549], ["Si", 0.3336, 0.4997, 0.0556], ["Si", 0.5001, 0.8334, 0.0559], ["Si", 0.4994, 0.3321, 0.0554], ["Si", 0.6664, 0.6671, 0.0557], ["Si", 0.8336, 0.0004, 0.0558], ["Si", 0.6662, 0.1669, 0.0557], ["Si", 0.8338, 0.501, 0.0558], ["Si", 0.9999, 0.8335, 0.0559], ["Si", 0.0004, 0.3329, 0.0559], ["C", 0.1667, 0.5, 0.0696], ["C", 0.3333, 0.8333, 0.0696], ["C", 0.1667, 1.0, 0.0696], ["C", 0.3333, 0.3333, 0.0696], ["C", 0.5, 0.6667, 0.0696], ["C", 0.5, 0.1667, 0.0696], ["C", 0.6667, 0.5, 0.0696], ["C", 0.8333, 0.8333, 0.0696], ["C", 0.6667, 1.0, 0.0696], ["C", 0.8333, 0.3333, 0.0696], ["C", 0.0, 0.6667, 0.0696], ["C", 0.0, 0.1667, 0.0696], ["Si", 0.1667, 0.5, 0.1116], ["Si", 0.3333, 0.8333, 0.1116], ["Si", 0.1667, 1.0, 0.1116], ["Si", 0.3333, 0.3333, 0.1116], ["Si", 0.5, 0.6667, 0.1116], ["Si", 0.5, 0.1667, 0.1116], ["Si", 0.6667, 0.5, 0.1116], ["Si", 0.8333, 0.8333, 0.1116], ["Si", 0.6667, 1.0, 0.1116], ["Si", 0.8333, 0.3333, 0.1116], ["Si", 0.0, 0.6667, 0.1116], ["Si", 0.0, 0.1667, 0.1116], ["C", 0.1667, 0.6667, 0.1256], ["C", 0.3333, 0.0, 0.1256], ["C", 0.1667, 0.1667, 0.1256], ["C", 0.3333, 0.5, 0.1256], ["C", 0.5, 0.8333, 0.1256], ["C", 0.5, 0.3333, 0.1256], ["C", 0.6667, 0.6667, 0.1256], ["C", 0.8333, 0.0, 0.1256], ["C", 0.6667, 0.1667, 0.1256], ["C", 0.8333, 0.5, 0.1256], ["C", 0.0, 0.8333, 0.1256], ["C", 0.0, 0.3333, 0.1256], ["Si", 0.1667, 0.6667, 0.1674], ["Si", 0.3333, 0.0, 0.1674], ["Si", 0.1667, 0.1667, 0.1674], ["Si", 0.3333, 0.5, 0.1674], ["Si", 0.5, 0.8333, 0.1674], ["Si", 0.5, 0.3333, 0.1674], ["Si", 0.6667, 0.6667, 0.1674], ["Si", 0.8333, 0.0, 0.1674], ["Si", 0.6667, 0.1667, 0.1674], ["Si", 0.8333, 0.5, 0.1674], ["Si", 0.0, 0.8333, 0.1674], ["Si", 0.0, 0.3333, 0.1674], ["C", 1.0, 0.5, 0.1812], ["C", 0.1667, 0.8333, 0.1812], ["C", 0.0, 0.0, 0.1812], ["C", 0.1667, 0.3333, 0.1812], ["C", 0.3333, 0.6667, 0.1812], ["C", 0.3333, 0.1667, 0.1812], ["C", 0.5, 0.5, 0.1812], ["C", 0.6667, 0.8333, 0.1812], ["C", 0.5, 1.0, 0.1812], ["C", 0.6667, 0.3333, 0.1812], ["C", 0.8333, 0.6667, 0.1812], ["C", 0.8333, 0.1667, 0.1812], ["Si", 1.0, 0.5, 0.2232], ["Si", 0.1667, 0.8333, 0.2232], ["Si", 0.0, 0.0, 0.2232], ["Si", 0.1667, 0.3333, 0.2232], ["Si", 0.3333, 0.6667, 0.2232], ["Si", 0.3333, 0.1667, 0.2232], ["Si", 0.5, 0.5, 0.2232], ["Si", 0.6667, 0.8333, 0.2232], ["Si", 0.5, 1.0, 0.2232], ["Si", 0.6667, 0.3333, 0.2232], ["Si", 0.8333, 0.6667, 0.2232], ["Si", 0.8333, 0.1667, 0.2232], ["C", 0.1667, 0.6667, 0.2372], ["C", 0.3333, 0.0, 0.2372], ["C", 0.1667, 0.1667, 0.2372], ["C", 0.3333, 0.5, 0.2372], ["C", 0.5, 0.8333, 0.2372], ["C", 0.5, 0.3333, 0.2372], ["C", 0.6667, 0.6667, 0.2372], ["C", 0.8333, 0.0, 0.2372], ["C", 0.6667, 0.1667, 0.2372], ["C", 0.8333, 0.5, 0.2372], ["C", 0.0, 0.8333, 0.2372], ["C", 0.0, 0.3333, 0.2372], ["H", 0.1667, 0.6667, 0.2609], ["H", 0.3333, 0.0, 0.2609], ["H", 0.1667, 0.1667, 0.2609], ["H", 0.3333, 0.5, 0.2609], ["H", 0.5, 0.8333, 0.2609], ["H", 0.5, 0.3333, 0.2609], ["H", 0.6667, 0.6667, 0.2609], ["H", 0.8333, 0.0, 0.2609], ["H", 0.6667, 0.1667, 0.2609], ["H", 0.8333, 0.5, 0.2609], ["H", 0.0, 0.8333, 0.2609], ["H", 0.0, 0.3333, 0.2609], ["Ta", 0.6263, 0.4914, 0.7932], ["O", 0.8129, 0.6404, 0.6451], ["O", 0.2734, 0.1514, 0.7471], ["O", 0.4334, 0.3568, 0.6883], ["O", 0.52, 0.1307, 0.6965], ["Ta", 0.6946, 0.2136, 0.6712], ["O", 0.3387, 0.5216, 0.915], ["O", 0.0026, 0.4865, 0.9649], ["O", 0.8354, 0.2409, 0.7434], ["Ta", 0.5892, 0.7502, 0.8086], ["O", 0.1293, 0.0773, 0.8593], ["O", 0.0709, 0.7895, 0.8451], ["O", 0.4089, 0.6547, 0.7952], ["O", 0.7037, 0.6735, 0.9145], ["Ta", 0.7712, 0.243, 0.8409], ["O", 0.2884, 0.8761, 0.7202], ["O", 0.3567, 0.9952, 0.8801], ["O", 0.663, 0.6722, 0.7775], ["O", 0.1721, 0.3348, 0.8024], ["O", 0.7233, 0.057, 0.692], ["O", 0.2861, 0.4403, 0.7433], ["O", 0.6704, 0.8367, 0.6468], ["O", 0.5289, 0.0306, 0.6451], ["Ta", 0.4396, 0.993, 0.7949], ["O", 0.5202, 0.3869, 0.9083], ["O", 0.8244, 0.1704, 0.9638], ["O", 0.0185, 0.388, 0.9139], ["O", 0.0013, 0.4937, 0.6434], ["Ta", 0.1466, 0.3762, 0.8414], ["Ca", 0.8873, 0.9963, 0.8634], ["Ta", 0.6413, 0.4965, 0.6713], ["Ta", 0.6608, 0.9944, 0.9354], ["O", 0.3585, 0.8565, 0.8336], ["Ta", 0.8271, 0.0574, 0.7789], ["O", 0.8239, 0.6776, 0.9636], ["Ta", 0.2051, 0.5462, 0.9346], ["O", 0.7227, 0.4667, 0.7572], ["O", 0.3377, 0.1852, 0.6403], ["Ca", 0.3256, 0.6735, 0.7415], ["O", 0.2202, 0.0586, 0.6936], ["Ca", 0.3019, 0.927, 0.9316], ["O", 0.293, 0.6234, 0.6446], ["Ca", 0.0098, 0.8496, 0.6743], ["O", 0.8159, 0.3917, 0.8643], ["O", 0.0364, 0.0283, 0.6449], ["Ca", 0.5109, 0.5723, 0.8783], ["O", 0.1713, 0.8299, 0.6452], ["Ca", 0.2977, 0.2951, 0.9304], ["O", 0.5591, 0.7919, 0.8513], ["Ta", 0.371, 0.069, 0.7245], ["Ta", 0.8549, 0.3463, 0.9359], ["O", 0.7528, 0.9684, 0.7436], ["O", 0.7065, 0.1755, 0.9174], ["O", 0.5041, 0.7792, 0.7034], ["O", 0.7323, 0.3882, 0.8085], ["Ca", 0.0043, 0.6113, 0.8816], ["Ta", 0.1075, 0.4457, 0.6702], ["O", 0.6875, 0.3546, 0.9635], ["Ta", 0.5042, 0.9396, 0.8638], ["O", 0.1104, 0.2633, 0.6961], ["O", 0.9122, 0.3108, 0.6893], ["Ca", 0.1463, 0.6858, 0.8092], ["Ta", 0.6553, 0.4977, 0.9354], ["O", 0.1267, 0.5367, 0.8448], ["O", 0.0077, 0.8558, 0.9082], ["O", 0.1747, 0.3585, 0.9626], ["O", 0.6774, 0.8549, 0.9634], ["O", 0.5167, 0.994, 0.9632], ["O", 0.8265, 0.9355, 0.8085], ["O", 0.825, 0.4915, 0.9185], ["O", 0.4978, 0.1101, 0.7602], ["O", 0.8127, 0.9689, 0.9145], ["O", 0.0117, 0.5255, 0.773], ["O", 0.8352, 0.2292, 0.7991], ["O", 0.6504, 0.3294, 0.6412], ["O", 0.6031, 0.9441, 0.7941], ["O", 0.1946, 0.6859, 0.9124], ["O", 0.7238, 0.3967, 0.6906], ["Ta", 0.2429, 0.2918, 0.7666], ["O", 0.5136, 0.4895, 0.9639], ["Ta", 0.6845, 0.8471, 0.6885], ["O", 0.8956, 0.9699, 0.7], ["O", 0.9546, 0.2298, 0.8506], ["Ta", 0.8762, 0.8455, 0.9343], ["O", 0.1795, 0.3349, 0.6435], ["O", 0.7095, 0.0672, 0.8651], ["O", 0.5164, 0.5019, 0.6412], ["O", 0.6136, 0.588, 0.8294], ["Ca", 0.3484, 0.826, 0.6731], ["Ta", 0.8297, 0.3797, 0.7699], ["O", 0.0188, 0.1566, 0.7585], ["O", 0.8158, 0.192, 0.6413], ["O", 0.4354, 0.3636, 0.7864], ["Ta", 0.9123, 0.1512, 0.7141], ["O", 0.3276, 0.6707, 0.9654], ["O", 0.5589, 0.1147, 0.8341], ["O", 0.2978, 0.3988, 0.8627], ["O", 0.1826, 0.5793, 0.6987], ["O", 0.988, 0.9857, 0.9639], ["O", 0.2963, 0.0439, 0.8108], ["Ta", 0.2203, 0.9777, 0.8494], ["O", 0.3335, 0.154, 0.9614], ["Ta", 0.2524, 0.222, 0.6726], ["O", 0.5135, 0.8933, 0.9065], ["O", 0.695, 0.6681, 0.6936], ["O", 0.1475, 0.8179, 0.965], ["O", 0.3095, 0.8301, 0.776]]}, "definitions": "The barrier for holes is the channel's valence edge less the insulator's, and that for electrons is the insulator's conduction edge less the channel's. By our own rule, the glass's valence edge passes over one filled level for every 20 anions, which in oxides usually puts it 0.2 to 0.7 eV under the highest, and with nitrogen can put it further. Its conduction edge passes over up to as many empty levels that are spread over fewer than ten atoms.", "run_times": ["r²SCAN and HSE06 on the channel's crystal (8 atoms): 8 s on 16 vCPUs (Intel Xeon).", "melt, quench and vibrations of the glass with PET-MAD, 6 runs (104 atoms): 1,608 to 1,800 s each on 4 vCPUs (AMD EPYC).", "r²SCAN relaxation of the glass in the DFT code, 6 runs (104 atoms): 127 to 1,175 s each on 16 vCPUs (AMD EPYC, Intel Xeon).", "levels of the glass in the DFT code, once with HSE06 and twice with dielectric-dependent PBE0, 6 runs (104 atoms): 307 to 960 s each on 16 vCPUs (AMD EPYC, Intel Xeon).", "melt and quench of the insulator on the channel with PET-MAD, 10 runs (275 atoms): 1,009 to 2,356 s each on 16 vCPUs (AMD EPYC).", "r²SCAN relaxation of the stack in the DFT code, 10 runs (371 atoms): 223 to 1,055 s each on 16 vCPUs (AMD EPYC, Intel Xeon)."]}